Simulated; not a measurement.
{"material": "P4/mmm Sr₂Nb₅O₉(001) on Fm-3m LaBi(100)", "family": "joints between two conductors", "design": {"substrate": "LaBi", "film": "Sr2Nb5O9", "fit": 1}, "method": "One abrupt interface between two stoichiometric slabs in vacuum, at 0 K, with the film strained to the substrate. Indices are on the axes of each space group's standard setting. Each crystal was relaxed beforehand in r²SCAN+rVV10 in VASP. The learned potential PET-MAD ranked its faces and endings, and with D3 chose the arrangement, and but for magnetic metals and some other magnets set the film's thinning and inner displacements and each slab's far face, which DFT holds as they are. r²SCAN+rVV10 in our DFT code (PAW, 480 eV, dipole correction) relaxed up to 6 Å on each side of the interface, and the same atoms of each slab alone, for up to three pairs of endings. The values are those of the pair with the highest work of separation less the cost of its two cuts, which is the potential's less what the bare slabs gain in DFT.", "check_against_measurements": {"summary": "The works were compared with published values for 30 pairs. The 6 pairs of solid elements, whose values rest on estimated surface energies, were 0.27 J/m² off (root mean square), but the 24 of a metal on a carbide, nitride or boride, mostly measured as liquid drops and then raised by 28% (the median by which the solid metals' calculated surface energies exceed their liquids' measured surface tensions), were 1.3 J/m² too high on average, and their differences hardly beat predicting none (1.15 against 1.26 J/m²). The work functions of 41 faces, nearly all of elements, were 0.31 eV off, and 0.11 eV too low on average. Works between other compounds, and the distance, are unchecked. About a fifth of the library was added after this comparison: most of its magnets, ordered alloys and semimetals, every crystal of over 24 atoms, and those with Pr, Nd or a noble gas.", "properties": {"work of separation": {"bar": "missed, with an error in a change of 1.18 J/m², against a bar of 0.45 and 1.44 for predicting no change", "least_change_taken_as_resolved": "1.45 J/m²"}, "contact potential": {"bar": "missed, with an error in a change of 0.41 eV, against a bar of 0.30 and 0.82 for predicting no change", "least_change_taken_as_resolved": "0.45 eV"}}}, "warnings": ["Nothing tests how far the two crystals would react in time, or whether this interface could be grown. Other faces, endings or oxygen contents can give very different values."], "caution": "Some of these results are doubtful; see the notes after them.", "substrate": {"formula": "LaBi", "space_group": "Fm-3m", "lattice_lengths_A": [6.63, 6.63, 6.63], "face": "(100)", "cells_in_the_ending": 1, "outer_planes_before_relaxing": "LaBi, LaBi at 3.3 Å", "on_the_relaxed_bare_face": "each element's outermost atom lies at a depth of 0.0 Å for Bi and 0.2 Å for La", "bare_work_function_eV": 3.82}, "film": {"formula": "Sr2Nb5O9", "space_group": "P4/mmm", "lattice_lengths_A": [4.14, 4.14, 12.001], "face": "(001)", "cells_in_the_ending": 1, "outer_planes_before_relaxing": "NbO₂, Nb₂O at 2.1 Å", "on_the_relaxed_bare_face": "each element's outermost atom lies at a depth of 0.0 Å for O, 0.1 Å for Nb and 5.9 Å for Sr", "note": "The lattice lengths are the unstrained crystal's, and the bare levels the strained film's.", "bare_work_function_eV": 3.11}, "fit": "5 cells of Sr₂Nb₅O₉(001) on 4 of LaBi(100), with [2-10] along [011], in 87.9 Å² and 112 atoms; the film is strained by +1.3% and +1.3% in the plane and −0.6% along its normal", "values": {"work_of_separation_J_per_m2": 0.99, "shortest_distance_across_A": 2.67, "contact_potential_eV": -0.71}, "standard_errors": {"contact_potential_eV": 0.09}, "definitions": {"work_of_separation_J_per_m2": "The energy to part the interface into two relaxed slabs, with the film still strained.", "shortest_distance_across_A": "The shortest distance between an atom of the substrate and one of the film.", "contact_potential_eV": "The film's work function less the substrate's, on the bare faces that join.", "standard_errors": "Rough allowances for tied endings, a field in a slab, charge in r²SCAN's bands or a semimetal's gap on the k-mesh. They aren't statistical, and leave out the method's own error."}, "search": ["the learned potential PET-MAD, with D3's dispersion, relaxed 32 placings of 2 pairs of endings, and has a work of separation of 1.02 J/m² for this one", "LaBi ends, before relaxing and in one cell of its face, in LaBi, LaBi at 3.3 Å", "Sr₂Nb₅O₉ ends, before relaxing and in one cell of its face, in NbO₂, Nb₂O at 2.1 Å"], "other_endings": ["in the same DFT with Sr₂Nb₅O₉ ending in SrO, NbO₂ at 2.0 Å, which ranks 0.20 J/m² behind: contact potential −2.43 eV and work of separation 0.79 J/m², with a bare work function of 1.39 eV for Sr₂Nb₅O₉ and O–La nearest across (its joined cell's furthest atom, of O, moved 0.56 Å)"], "bonding": "shortest distance across 2.67 Å (O–La, the film's atom first); contacts within 1.17 times their covalent radii and 0.7 Å of both atoms' shortest: O–La 6.8 per nm² at 2.67–2.71 Å, Nb–Bi 4.5 per nm² at 3.12 Å, Nb–La 1.1 per nm² at 3.30 Å", "structure": {"cell_A": [[9.376, 0.0, 0.0], [0.0, 9.376, 0.0], [0.0, 0.0, 35.84]], "symbols": "La Bi La Bi La Bi La Bi La Bi La Bi La Bi La Bi La Bi La Bi La Bi La Bi La Bi La Bi La Bi La Bi Sr O Nb O O O Sr O O Nb Nb Nb O Nb O O Sr O Nb O O O Sr O O Nb Nb Nb O Nb O O Sr O Nb O O O Sr O O Nb Nb Nb O Nb O O Sr O Nb O O O Sr O O Nb Nb Nb O Nb O O Sr O Nb O O O Sr O O Nb Nb Nb O Nb O O", "substrate_atoms": 32, "positions_from_the_learned_potential_A": [[2.34, 2.36, 6.65], [4.68, 0.02, 6.52], [9.37, 0.01, 9.81], [2.34, 2.35, 9.86], [2.38, 2.31, 13.16], [0.0, 0.0, 13.18], [0.01, 9.37, 16.56], [2.3, 2.25, 16.4], [2.34, 7.05, 6.65], [4.68, 4.7, 6.52], [9.37, 4.7, 9.81], [2.34, 7.04, 9.86], [2.4, 7.07, 13.16], [0.0, 4.69, 13.07], [0.01, 4.68, 16.18], [2.45, 6.98, 16.4], [7.03, 2.36, 6.65], [9.37, 0.02, 6.52], [4.69, 0.01, 9.81], [7.03, 2.35, 9.86], [6.99, 2.32, 13.16], [4.69, 0.0, 13.15], [4.7, 0.02, 17.49], [6.94, 2.4, 16.4], [7.03, 7.05, 6.65], [9.37, 4.7, 6.52], [4.69, 4.7, 9.81], [7.03, 7.04, 9.86], [7.01, 7.08, 13.16], [4.69, 4.69, 13.18], [4.7, 4.7, 16.56], [7.09, 7.13, 16.41], [8.47, 1.92, 28.95], [7.48, 8.44, 29.32], [7.51, 8.47, 27.39], [0.0, 0.03, 27.39], [6.58, 0.97, 27.39], [7.5, 8.46, 25.44], [8.46, 1.91, 25.2], [0.01, 0.03, 23.48], [6.57, 0.97, 23.52], [7.51, 8.47, 23.35], [0.02, 0.04, 21.29], [6.58, 0.97, 21.36], [8.45, 1.89, 21.47], [7.49, 8.33, 19.33], [0.01, 0.03, 19.14], [6.48, 0.84, 19.29], [0.97, 7.54, 28.95], [9.35, 4.69, 29.32], [0.01, 4.72, 27.39], [1.88, 5.66, 27.39], [8.46, 6.6, 27.39], [9.37, 4.71, 25.44], [0.96, 7.54, 25.2], [1.89, 5.65, 23.57], [8.45, 6.6, 23.57], [0.01, 4.72, 23.37], [1.91, 5.68, 21.42], [8.43, 6.61, 21.42], [0.94, 7.55, 21.47], [0.01, 4.73, 19.53], [1.83, 5.64, 19.38], [8.47, 6.55, 19.37], [4.72, 0.04, 28.95], [3.73, 6.57, 29.32], [3.76, 6.6, 27.39], [5.63, 7.53, 27.39], [2.83, 8.47, 27.39], [3.75, 6.58, 25.44], [4.71, 0.04, 25.2], [5.63, 7.54, 23.52], [2.83, 8.47, 23.52], [3.77, 6.59, 23.35], [5.64, 7.53, 21.36], [2.82, 8.47, 21.36], [4.7, 0.03, 21.5], [3.62, 6.62, 19.33], [5.51, 7.61, 19.29], [2.91, 8.6, 19.28], [6.59, 5.67, 28.95], [5.6, 2.82, 29.32], [5.64, 2.84, 27.39], [7.5, 3.78, 27.39], [4.71, 4.72, 27.39], [5.62, 2.83, 25.44], [6.59, 5.66, 25.2], [7.51, 3.78, 23.56], [4.7, 4.72, 23.48], [5.63, 2.85, 23.35], [7.49, 3.76, 21.41], [4.7, 4.71, 21.29], [6.56, 5.65, 21.47], [5.78, 2.82, 19.32], [7.56, 3.81, 19.37], [4.7, 4.72, 19.14], [2.84, 3.79, 28.95], [1.85, 0.94, 29.32], [1.89, 0.97, 27.39], [3.75, 1.9, 27.39], [0.95, 2.84, 27.39], [1.87, 0.96, 25.44], [2.84, 3.79, 25.2], [3.76, 1.9, 23.52], [0.95, 2.84, 23.56], [1.88, 0.96, 23.35], [3.77, 1.92, 21.36], [0.97, 2.82, 21.41], [2.84, 3.79, 21.47], [1.91, 1.12, 19.32], [3.89, 1.82, 19.29], [0.93, 2.91, 19.37]], "relaxed_positions_A": [[2.34, 2.36, 6.65], [4.68, 0.02, 6.52], [9.37, 0.01, 9.81], [2.34, 2.35, 9.86], [2.38, 2.3, 13.16], [0.0, 0.01, 13.16], [0.01, 9.39, 16.52], [2.32, 2.29, 16.47], [2.34, 7.05, 6.65], [4.68, 4.7, 6.52], [9.37, 4.7, 9.81], [2.34, 7.04, 9.86], [2.4, 7.08, 13.16], [0.0, 4.7, 13.06], [0.0, 4.7, 16.16], [2.42, 7.01, 16.48], [7.03, 2.36, 6.65], [9.37, 0.02, 6.52], [4.69, 0.01, 9.81], [7.03, 2.35, 9.86], [6.97, 2.32, 13.16], [4.69, 0.01, 13.18], [4.7, 0.02, 17.45], [6.97, 2.4, 16.47], [7.03, 7.05, 6.65], [9.37, 4.7, 6.52], [4.69, 4.7, 9.81], [7.03, 7.04, 9.86], [6.99, 7.11, 13.16], [4.69, 4.7, 13.16], [4.69, 4.71, 16.52], [7.08, 7.12, 16.48], [8.47, 1.92, 28.94], [7.48, 8.44, 29.31], [7.52, 8.47, 27.38], [0.0, 0.03, 27.38], [6.58, 0.97, 27.38], [7.5, 8.46, 25.43], [8.46, 1.91, 25.19], [0.01, 0.03, 23.48], [6.57, 0.97, 23.52], [7.51, 8.47, 23.34], [0.01, 0.03, 21.3], [6.58, 0.96, 21.35], [8.45, 1.89, 21.41], [7.51, 8.34, 19.32], [0.01, 0.03, 19.19], [6.49, 0.86, 19.31], [0.97, 7.54, 28.94], [9.36, 4.69, 29.31], [0.01, 4.72, 27.38], [1.88, 5.65, 27.38], [8.46, 6.6, 27.38], [9.37, 4.71, 25.43], [0.96, 7.54, 25.19], [1.89, 5.66, 23.55], [8.45, 6.6, 23.55], [0.01, 4.72, 23.36], [1.89, 5.67, 21.41], [8.43, 6.6, 21.41], [0.94, 7.54, 21.42], [0.01, 4.72, 19.46], [1.84, 5.63, 19.39], [8.47, 6.55, 19.39], [4.72, 0.04, 28.94], [3.73, 6.57, 29.31], [3.76, 6.59, 27.38], [5.63, 7.53, 27.38], [2.83, 8.47, 27.38], [3.75, 6.58, 25.43], [4.71, 0.04, 25.19], [5.63, 7.53, 23.52], [2.83, 8.47, 23.52], [3.77, 6.59, 23.34], [5.63, 7.53, 21.35], [2.82, 8.48, 21.35], [4.7, 0.03, 21.43], [3.63, 6.59, 19.32], [5.53, 7.62, 19.31], [2.91, 8.57, 19.31], [6.59, 5.67, 28.94], [5.6, 2.82, 29.31], [5.64, 2.84, 27.38], [7.51, 3.78, 27.38], [4.71, 4.72, 27.38], [5.62, 2.83, 25.43], [6.59, 5.66, 25.19], [7.5, 3.78, 23.55], [4.7, 4.72, 23.48], [5.63, 2.84, 23.34], [7.5, 3.76, 21.41], [4.7, 4.71, 21.3], [6.56, 5.65, 21.42], [5.77, 2.84, 19.32], [7.55, 3.8, 19.38], [4.7, 4.72, 19.19], [2.84, 3.79, 28.94], [1.85, 0.94, 29.31], [1.89, 0.97, 27.38], [3.75, 1.9, 27.38], [0.96, 2.84, 27.38], [1.87, 0.96, 25.43], [2.84, 3.79, 25.19], [3.76, 1.9, 23.51], [0.95, 2.83, 23.55], [1.89, 0.96, 23.34], [3.77, 1.91, 21.35], [0.96, 2.83, 21.41], [2.84, 3.78, 21.41], [1.88, 1.09, 19.32], [3.87, 1.81, 19.3], [0.93, 2.88, 19.38]], "largest_force_eV_per_A": 0.074}, "notes_on_the_results": {"warnings": ["LaBi has few states at its Fermi level, which its faces, strain or doping can therefore move, and it's calculated without spin–orbit coupling. On this k-mesh its slab shows a gap of 0.18 eV, within which that level is unsure, and the standard errors allow half of it."]}, "run_times": ["structure search with the learned potential PET-MAD and D3 (112 atoms): 276 s on 16 vCPUs (AMD EPYC).", "r²SCAN+rVV10 relaxation of a slab in our DFT code, 4 runs (32 to 112 atoms): 51 to 412 s each on 16 vCPUs (AMD EPYC, Intel Xeon).", "r²SCAN+rVV10 single point of a slab in our DFT code, 2 runs (112 atoms): 223 to 374 s each on 60 vCPUs (AMD EPYC, Intel Xeon).", "r²SCAN+rVV10 single point of a slab in our DFT code, 2 runs (32 to 80 atoms): 62 to 241 s each on 16 vCPUs (Intel Xeon).", "r²SCAN+rVV10 relaxation of a slab in our DFT code (80 atoms): 254 s on 16 vCPUs (AMD EPYC).", "r²SCAN+rVV10 single point of a slab in our DFT code (80 atoms): 689 s on 16 vCPUs (AMD EPYC)."]}